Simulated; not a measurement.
{"formula": "SrGaN", "space_group": "P4/nmm", "property": "plasma frequency and Fermi velocity", "method": {"name": "r²SCAN", "program": "The DFT code and BoltzTraP2 26.3.1", "known_error": "In our tests on 28 metals, its plasma frequencies missed the measured ones by 13% in the median and were mostly too high, most of all in the magnets Fe and FeSn, at 1.7 and 2.6 times the measured."}, "notes": ["BoltzTraP2 interpolated the bands from 175 irreducible k-points. The sums over the Fermi surface are at 300 K, without spin–orbit coupling. The plasma frequency is Drude's, unscreened. All electrons are taken to have one mean free path λ, which isn't calculated. Correlations that make electrons heavier are left out."], "structure": {"origin_choice": 2, "cell": {"a": 3.805, "c": 7.744}, "sites": [["Sr", "2c", 0.25, 0.25, 0.1567], ["Ga", "2c", 0.25, 0.25, 0.5813], ["N", "2c", 0.25, 0.25, 0.8188]], "relaxed_in": "r²SCAN", "starting_structure": "a calculated one, made by putting other elements into a structure from the Materials Project or the Crystallography Open Database and relaxing it with the learned potential PET-OMat"}, "values": {"plasma_frequency_eV": 3.41, "rms_fermi_velocity_1e5_m_per_s": 6.97, "resistivity_times_mean_free_path_1e-16_ohm_m2": 31.2, "lowest_plasma_frequency_eV": 1.98, "highest_plasma_frequency_eV": 3.94, "resistivity_times_mean_free_path_along_best_axis_1e-16_ohm_m2": 24.8, "resistivity_times_mean_free_path_along_worst_axis_1e-16_ohm_m2": 64.4}, "ground_state": {"method": "r²SCAN", "program": "dft", "energy_above_hull_meV_per_atom": 22, "magnetic_order": "none"}, "notes_on_the_results": {"notes": ["The plasma frequency is 3.94 eV in the ab plane and 1.98 along c, with a root mean square of 3.41. On their own k-mesh, these sums have 0.17 states per eV and atom at the Fermi level.", "The resistivity times λ is 24.8 × 10⁻¹⁶ Ω m² in the ab plane and 64.4 along c, with a harmonic mean of 31.2."]}, "run_times": {"this_property": ["r²SCAN single point with band energies, 2 runs (6 atoms, 384 k-points): 11 s (bands at 75 k-points) and 13 s (bands at 175 k-points) on 4 vCPUs (AMD EPYC).", "r²SCAN single point with band energies (6 atoms, 384 k-points, bands at 320 k-points): 8 s on 16 vCPUs (AMD EPYC).", "BoltzTraP2, band interpolation and Boltzmann transport, 2 runs (6 atoms, 3 bands): 6 s (75 irreducible k-points) and 6 s (175 irreducible k-points) on 4 vCPUs (Intel Xeon).", "Together these used 4.5 vCPU-minutes."]}}